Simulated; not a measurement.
{"formula": "Ba3In(BO3)3", "space_group": "R-3", "property": "Raman spectrum", "method": {"name": "harmonic modes at Γ, from force constants, Born charges and Raman tensors by perturbation theory in r²SCAN, with Placzek's formula for a powder's areas at 532 nm and 300 K, off resonance", "program": "The DFT code, with our own scripts for the modes, their symmetries and their areas", "known_error": "In our tests on 40 insulators, half of 110 measured Raman lines were met within 1.4%, and nine in ten within 7%; the line of largest area was the one that is measured strongest in 8 of 10 crystals (whose spectra we took from memory), and no efficiency was set against a measured one."}, "notes": ["Strongest means of largest area. Widths aren't calculated, and a narrow line may stand taller.", "Only a few kinds of bond are examined in naming a mode's motion, so it may also stretch others.", "The remaining notes are on the crystal's structure and ground state.", "The gap in r²SCAN is typically 20 to 30% too narrow, by our tests."], "caution": "Some of these results are doubtful; see the notes after them.", "structure": {"cell": {"a": 12.781, "c": 9.401}, "sites": [["Ba", "18f", 0.0388, 0.4701, 0.3055], ["In", "3a", 0, 0, 0], ["In", "3b", 0, 0, 0.5], ["B", "18f", 0.0553, 0.1864, 0.235], ["O", "18f", 0.0114, 0.2579, 0.1866], ["O", "18f", 0.032, 0.8834, 0.1451], ["O", "18f", 0.0496, 0.1621, 0.3799]], "relaxed_in": "r²SCAN", "starting_structure": "a calculated one from the Materials Project"}, "values": {"lines_allowed_by_symmetry": 30, "strongest_line_cm-1": 331, "strongest_line_percent_of_area": 15, "strongest_line_efficiency_1e-9_per_cm_per_sr": 23, "total_efficiency_1e-9_per_cm_per_sr": 160, "lines": [{"frequency_cm-1": 76, "symmetry": "Ag", "area_percent_of_strongest": 7, "kinetic_energy_and_motion": "Ba 97%"}, {"frequency_cm-1": 84, "symmetry": "Eg", "area_percent_of_strongest": 18, "kinetic_energy_and_motion": "Ba 97%"}, {"frequency_cm-1": 94, "symmetry": "Ag", "area_percent_of_strongest": 1, "kinetic_energy_and_motion": "Ba 94%"}, {"frequency_cm-1": 105, "symmetry": "Eg", "area_percent_of_strongest": 9, "kinetic_energy_and_motion": "Ba 94%"}, {"frequency_cm-1": 123, "symmetry": "Ag", "area_percent_of_strongest": 10, "kinetic_energy_and_motion": "Ba 97%"}, {"frequency_cm-1": 135, "symmetry": "Eg", "area_percent_of_strongest": 5, "kinetic_energy_and_motion": "Ba 97%"}, {"frequency_cm-1": 160, "symmetry": "Ag", "area_percent_of_strongest": 37, "kinetic_energy_and_motion": "O 90%"}, {"frequency_cm-1": 185, "symmetry": "Eg", "area_percent_of_strongest": 21, "kinetic_energy_and_motion": "O 82%; shifts BO₃ groups"}, {"frequency_cm-1": 191, "symmetry": "Ag", "area_percent_of_strongest": 2, "kinetic_energy_and_motion": "O 90%"}, {"frequency_cm-1": 197, "symmetry": "Eg", "area_percent_of_strongest": 49, "kinetic_energy_and_motion": "O 91%; turns BO₃ groups"}, {"frequency_cm-1": 209, "symmetry": "Ag", "area_percent_of_strongest": 13, "kinetic_energy_and_motion": "O 88%"}, {"frequency_cm-1": 213, "symmetry": "Eg", "area_percent_of_strongest": 33, "kinetic_energy_and_motion": "O 92%; turns BO₃ groups"}, {"frequency_cm-1": 246, "symmetry": "Eg", "area_percent_of_strongest": 30, "kinetic_energy_and_motion": "O 88%; shifts BO₃ groups"}, {"frequency_cm-1": 251, "symmetry": "Ag", "area_percent_of_strongest": 58, "kinetic_energy_and_motion": "O 86%; shifts BO₃ groups"}, {"frequency_cm-1": 270, "symmetry": "Eg", "area_percent_of_strongest": 7, "kinetic_energy_and_motion": "O 83%, B 16%; shifts BO₃ groups"}, {"frequency_cm-1": 284, "symmetry": "Eg", "area_percent_of_strongest": 70, "kinetic_energy_and_motion": "O 99%; turns BO₃ groups"}, {"frequency_cm-1": 331, "symmetry": "Ag", "area_percent_of_strongest": 100, "kinetic_energy_and_motion": "O 89%"}, {"frequency_cm-1": 405, "symmetry": "Ag", "area_percent_of_strongest": 64, "kinetic_energy_and_motion": "O 91%; turns BO₃ groups"}, {"frequency_cm-1": 562, "symmetry": "Eg", "area_percent_of_strongest": 5, "kinetic_energy_and_motion": "O 91%; bends BO₃ groups"}, {"frequency_cm-1": 570, "symmetry": "Ag", "area_percent_of_strongest": 9, "kinetic_energy_and_motion": "O 91%; bends BO₃ groups"}, {"frequency_cm-1": 594, "symmetry": "Eg", "area_percent_of_strongest": 1, "kinetic_energy_and_motion": "O 91%; bends BO₃ groups"}, {"frequency_cm-1": 595, "symmetry": "Ag", "area_percent_of_strongest": 31, "kinetic_energy_and_motion": "O 89%; bends BO₃ groups"}, {"frequency_cm-1": 763, "symmetry": "Eg", "area_percent_of_strongest": 13, "kinetic_energy_and_motion": "B 78%, O 22%; bends BO₃ groups"}, {"frequency_cm-1": 766, "symmetry": "Ag", "area_percent_of_strongest": 7, "kinetic_energy_and_motion": "B 77%, O 23%; bends BO₃ groups"}, {"frequency_cm-1": 915, "symmetry": "Eg", "area_percent_of_strongest": 8, "kinetic_energy_and_motion": "O 99%; stretches B–O symmetrically"}, {"frequency_cm-1": 922, "symmetry": "Ag", "area_percent_of_strongest": 33, "kinetic_energy_and_motion": "O 99%; stretches B–O symmetrically"}, {"frequency_cm-1": 1167, "symmetry": "Eg", "area_percent_of_strongest": 11, "kinetic_energy_and_motion": "B 76%, O 24%; stretches B–O antisymmetrically"}, {"frequency_cm-1": 1253, "symmetry": "Eg", "area_percent_of_strongest": 15, "kinetic_energy_and_motion": "B 74%, O 26%; stretches B–O antisymmetrically"}, {"frequency_cm-1": 1275, "symmetry": "Ag", "area_percent_of_strongest": 7, "kinetic_energy_and_motion": "B 73%, O 27%; stretches B–O antisymmetrically"}, {"frequency_cm-1": 1277, "symmetry": "Ag", "area_percent_of_strongest": 11, "kinetic_energy_and_motion": "B 71%, O 29%; stretches B–O antisymmetrically"}], "optical_modes_by_where_symmetry_allows_them": {"Raman": "15Ag + 15Eg", "infrared": "16Au + 16Eu"}, "mean_electronic_permittivity": 3.24}, "ground_state": {"method": "r²SCAN", "program": "dft", "energy_above_hull_meV_per_atom": 0, "magnetic_order": "none"}, "notes_on_the_results": {"notes": ["The line at 284 cm⁻¹ is 70% as strong as the strongest, so the calculation's error could make them change places.", "In the vibration at 331 cm⁻¹, with the largest move of an atom taken as 0.1 Å, the first-order changes of length include −0.01 to +0.02 Å for B–O (1.37 to 1.39 Å long, and changing most at 1.39), 0.00 to +0.08 Å for In–O (2.16 to 2.20 Å long, and changing most at 2.16) and −0.07 to +0.04 Å for Ba–O (2.68 to 2.94 Å long, and changing most at 2.68).", "For the three strongest lines, the sites with at least 15% of the kinetic energy are: O3 (53%) and O1 (32%) in the Ag line at 331 cm⁻¹; O2 (59%) and O3 (30%) in the Eg line at 284 cm⁻¹; O2 (84%) in the Ag line at 405 cm⁻¹. An element's sites are numbered in the structure's order.", "A separate calculation of its harmonic spectrum, by frozen waves, found no imaginary mode at its own wavevectors."]}, "run_times": {"this_property": ["r²SCAN DFPT Γ-point phonons, permittivity and Born charges with their ground state (32 atoms, 3×3×3 k-mesh, further k-points of its own for the field's response): 77 s on 16 vCPUs (AMD EPYC).", "r²SCAN DFPT Raman tensors and χ⁽²⁾ with their ground state (32 atoms, 2×2×2 k-mesh, 3×3×3 k-mesh for the density and further k-points of its own for the field's response): 91 s on 16 vCPUs (AMD EPYC).", "Together these used 45 vCPU-minutes."]}}